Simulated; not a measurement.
{"formula": "ZrCrP", "space_group": "Pnma", "property": "magnetic ground state among collinear orders", "method": {"name": "r²SCAN", "program": "dft", "known_error": "On metals of V to Ni other than oxides and halides in our tests, it told rightly whether a magnet has a net moment or is an antiferromagnet in 82 of 96, made strong magnets' net moments 14% too large on average, and gave moments to 13 of 22 that have no magnetic order."}, "notes": ["The moments are spins alone, and a site's is that within a sphere whose radius is about 0.4 of its atom's shortest bond.", "r²SCAN puts the magnetic metals Cr, Fe and Co too low in energy beside many of their compounds, so one that has been made can seem unstable, most of all where that element is among its competing phases.", "r²SCAN can give a metal moments that are too large, or that the real one lacks, and can choose the wrong order.", "r²SCAN's large moments on Cr made several metals' volumes over 5% too large in our tests."], "caution": "Some of these results are doubtful; see the notes after them.", "structure": {"cell": {"a": 6.45, "b": 3.737, "c": 7.659}, "sites": [["Zr", "4c", 0.0275, 0.25, 0.1735], ["Cr", "4c", 0.137, 0.25, 0.5571], ["P", "4c", 0.2674, 0.25, 0.8666]], "relaxed_in": "r²SCAN", "starting_structure": "a calculated one from the Materials Project"}, "values": {"magnetic_order": "antiferromagnetic", "kind_of_order_is_decided_in_this_method": true, "net_moment_μB_per_formula_unit": 0.0, "site_moments_μB": {"Zr": [0.13, -0.13], "Cr": [2.6, -2.6]}, "list_of_orders": [{"order": "the ground state's order (spins opposed in all of the Cr–Cr pairs at 2.77 Å and none at 4.35 Å)", "energy_meV_per_magnetic_atom": -207}, {"order": "spins opposed in all of the Cr–Cr pairs at 2.77 Å and half at 4.35 Å", "energy_meV_per_magnetic_atom": -94}, {"order": "spins opposed in half of the Cr–Cr pairs at 2.77 Å and half at 4.35 Å", "energy_meV_per_magnetic_atom": -56}, {"order": "spins opposed in all of the Cr–Cr pairs at 2.77 Å and all at 4.35 Å", "energy_meV_per_magnetic_atom": -52}, {"order": "parallel spins", "energy_meV_per_magnetic_atom": 0}]}, "ground_state": {"method": "r²SCAN", "program": "dft", "energy_above_hull_meV_per_atom": 21}, "notes_on_the_results": {"notes": ["By their coarse meshes of k-points, the list's energies can be several meV off.", "Spins are opposed in all of the Cr–Cr pairs at 2.72 Å and in none at 3.74 Å. The spins form alternating (010) layers, 1.9 Å apart.", "This is the lowest state found from 13 collinear starts. The list's distances and energies, per Cr, are from rougher runs with fewer k-points, on the structure relaxed from parallel spins. With the two compared states relaxed and with the full k-points, this state lies 228 meV per Cr below parallel spins. The list leaves out further states, from −22 up."]}}